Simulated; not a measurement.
{"formula": "Ag2GaAlO4", "space_group": "P-3m1", "property": "spin–orbit splittings at the band edges", "method": {"name": "r²SCAN with spin–orbit coupling", "program": "dft", "known_error": "In our tests on 11 semiconductors with no atom heavier than tellurium, r²SCAN's split-off energies were typically 5% under the measured ones (in Carrier and Wei, arXiv:cond-mat/0403409), while its gaps are usually too narrow, and its spin splittings have had only one test against measurement (Sakano et al., arXiv:1205.3005)."}, "notes": ["The bands, and so the gap, were made self-consistent with spin–orbit coupling, with no atom moved.", "The crystal has an inversion, which with time reversal keeps every level twofold, so no band's spins are split.", "Coordinates of k are in the reciprocal axes of the conventional cell.", "The remaining notes are on the crystal's structure and ground state.", "r²SCAN puts Cu's and Ag's filled d levels too high, so such a compound's gap is typically 0.8 to 1.5 eV too narrow, and can close."], "values": {"r²SCAN_gap_without_the_coupling_eV": 1.49, "r²SCAN_gap_with_the_coupling_eV": 1.49, "valence_top_at": "near k = (0.47, 0.06, 0)", "conduction_bottom_at": "Γ", "valence_spin_splitting_meV": 0, "valence_spin_splitting_coefficient_α_eV_Å": 0, "conduction_spin_splitting_meV": 0, "conduction_spin_splitting_coefficient_α_eV_Å": 0}, "structure": {"cell": {"a": 2.931, "c": 12.348}, "sites": [["Ag", "2d", "1/3", "2/3", 0.253], ["Ga", "1a", 0, 0, 0], ["Al", "1b", 0, 0, 0.5], ["O", "2d", "1/3", "2/3", 0.0827], ["O", "2d", "1/3", "2/3", 0.4238]], "relaxed_in": "r²SCAN", "starting_structure": "a calculated one from the Open Quantum Materials Database"}, "ground_state": {"method": "r²SCAN", "program": "dft", "energy_above_hull_meV_per_atom": 8, "magnetic_order": "none"}, "notes_on_the_results": {"notes": ["Without the coupling, neither edge is a threefold level that lies clear of the other bands, so no split-off energy is given."]}, "run_times": {"this_property": ["r²SCAN+SOC single point with band energies (8 atoms, 128 k-points, with a search for the band edges): 21 s on 16 vCPUs (AMD EPYC)."]}}